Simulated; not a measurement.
{"formula": "Sc2MgPd4Ga", "space_group": "R-3m", "property": "optical response and colour of a metal", "method": {"name": "r²SCAN", "program": "dft", "known_error": "In our tests on 21 metals, its reflectance near 633 nm missed the measured one by 4 percentage points in the median, but by 19 to 28 in copper, TiN and AuAl₂, and in an earlier test by 38 in VN."}, "notes": ["The spectrum is that of independent particles, without local fields or spin–orbit coupling. The free electrons' damping isn't calculated, but taken as 0.1 eV. The transitions between bands are smeared by 0.1 eV, and their lifetimes, which would smooth peaks and dips, are left out.", "A reflectance is a flat surface's at normal incidence, and the colour is that of its mirror reflection in daylight. They and ε are means over polarisations. The film is free-standing and has that mean ε, and the sunlight is AM1.5G. The sphere is far smaller than the wavelength, and a value for a range is a mean over photon energy. The dip is the lowest clear local minimum from 390 to 750 nm, and its place is only rough.", "The lowest plasmon is taken as the first energy at which ε₁ rises through zero with an ε₂ under 2, or under 5 if that zero is sharp. The strongest peak of energy loss can lie far higher. Over 8 eV ε₁ often grazes zero, so the plasmon can be many eV wide, and another zero could have counted. Its energy hasn't been tested against measurement."], "structure": {"cell": {"a": 4.522, "c": 22.156}, "sites": [["Sc", "6c", 0, 0, 0.2483], ["Mg", "3a", 0, 0, 0], ["Pd", "6c", 0, 0, 0.1261], ["Pd", "6c", 0, 0, 0.3765], ["Ga", "3b", 0, 0, 0.5]], "relaxed_in": "r²SCAN", "starting_structure": "a calculated one from the Alexandria database"}, "values": {"unscreened_plasma_energy_of_free_electrons_eV": 5.6, "polarisation_of_plasmon_and_onset": "none, as they are those of the mean ε", "lowest_plasmon_eV": 12.13, "interband_onset_eV": null, "reflectance_percent": {"450 nm": 33, "550 nm": 39, "633 nm": 47, "650 nm": 53}, "permittivity_at_633_nm": {"ε1": -2.9, "ε2": 5.7}, "dip_in_reflectance": {"wavelength_nm": 460, "reflectance_percent": 33}, "interband_ε2": {"0.5 eV": 65, "0.75 eV": 39, "1 eV": 30, "1.25 eV": 12, "1.5 eV": 5.8, "2 eV": 5.6, "3 eV": 8.6, "5 eV": 9.2}, "plasmonic_quality_−ε1/ε2_at_633_nm": 0.51, "colour_CIELAB": {"L*": 69, "a*": 4, "b*": 7, "C*": 8}, "sunlight_absorbed_by_an_opaque_piece_percent": 36, "daylight_through_a_10_nm_film_percent": 50, "width_of_hyperbolic_range_eV": 0.0, "absorption_of_a_small_sphere_in_water_um2_per_um3": {"400 to 700 nm": 27, "700 to 1350 nm": 4.9}, "mean_interband_ε2_from_800_to_2500_nm": 27}, "ground_state": {"method": "r²SCAN", "program": "dft", "energy_above_hull_meV_per_atom": 11, "magnetic_order": "none"}, "notes_on_the_results": {"notes": ["The mean ε₁ first rises through zero at 2.32 eV, but with an ε₂ of 7.7 that is too damped to count as a plasmon. The lowest zero that is sharp, or has little loss, is the plasmon at 12.13 eV.", "Up to 8 eV, the mean ε₂ of the transitions between bands has local peaks of 12 at 4.1 eV and 11 at 5.2 eV. It is already over 1 at 0.3 eV, the lowest energy that is looked at, so no onset is given. A clear window, in which it stays under 1 just above the plasmon, is looked for only where the plasmon lies under 5 eV.", "Between 0.5 and 5 eV, a small sphere of it in water absorbs with its most prominent peak at 1.92 eV, where its cross-section for each volume is 38 μm² per μm³ and ε is −3.9 + 5.0i for the polarisation that absorbs most. By 5 eV that cross-section has risen further, to 48. The sphere's plasmon needs ε₁ near −3.5 and a small ε₂.", "From 2.16 eV to 2.37 eV, ε₁ is negative for one polarisation and positive for another. But to count as hyperbolic it has to be larger in size than ε₂ in both, and no such range is 0.05 eV wide. Within that stretch it comes nearest at 2.29 eV, where ε is −0.41 + 7.7i across c and 0.39 + 7.8i along c."]}, "run_times": {"this_property": ["r²SCAN single point with independent-particle optics (8 atoms, 500 k-points, 130 bands, k·p interpolation between the k-points): 60 s on 4 vCPUs (AMD EPYC)."]}}